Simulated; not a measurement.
{"formula": "NaSeS2", "space_group": "C2/c", "property": "relaxed structure and formation energy", "method": {"name": "r²SCAN+rVV10", "program": "dft"}, "notes": ["A learned potential took the relaxation's first steps, and DFT finished it. No distortion of lower symmetry was looked for, except any that an order of spins or orbitals brings, so the crystal may be unstable against one.", "The hull is built from a list of measured and predicted phases of these elements, in the same method. Most of those were relaxed by a learned potential and then loosely by DFT, which in a few left the potential's cell as it was.", "The states at the Fermi level are averaged over about 0.1 eV.", "The formation energy is relative to bcc Na, trigonal Se and orthorhombic S₈.", "Our list of phases has no other structure of this formula, so none was compared."], "values": {"formation_energy_eV_per_atom": -0.506, "energy_above_hull_meV_per_atom": 31, "cohesive_energy_eV_per_atom": 3.0, "band_gap_eV": 0.0, "states_at_fermi_level_per_eV_per_atom": 0.12, "unenhanced_sommerfeld_coefficient_mJ_per_K2_per_mol_of_atoms": 0.28, "density_g_per_cm3": 2.85, "volume_Å3_per_atom": 24.17, "magnetic_order": "none", "dimensions_of_bonding": 3, "is_polar": false, "nearest_neighbours_Å": {"Se–S": 2.15, "Na–S": 2.84}, "neighbours": {"Na": "6 S (2 at 2.84, 2 at 2.85 and 2 at 2.98 Å) [NaS₆ octahedron, angles 74 to 101°]", "Se": "2 S at 2.15 Å (106° apart)", "S": "1 Se at 2.15 Å and 3 Na (1 at 2.84, 1 at 2.85 and 1 at 2.98 Å)"}, "lowest_mixture_of_other_formulas": [{"formula": "NaS2", "space_group": "I-42d", "share_of_atoms": 0.75, "formation_energy_eV_per_atom": -0.716, "structure_is_from": "the Materials Project"}, {"formula": "Se", "share_of_atoms": 0.25}], "energy_above_that_mixture_meV_per_atom": 31}, "structure": {"cell": {"a": 7.8, "b": 8.162, "c": 6.813, "beta": 116.92}, "sites": [["Na", "4e", 0, 0.1345, 0.25], ["Se", "4e", 0, 0.6969, 0.25], ["S", "8f", 0.2154, 0.1445, 0.7397]], "relaxed_in": "r²SCAN+rVV10", "before_relaxation": {"source": "a calculated one from the Alexandria database", "space_group": "C2/c", "cell": {"a": 7.959, "b": 8.544, "c": 6.981, "beta": 117.75}, "sites": [["Na", "4e", 0, 0.1301, 0.25], ["Se", "4e", 0, 0.6999, 0.25], ["S", "8f", 0.2148, 0.1489, 0.7429]]}}, "notes_on_the_results": {"notes": ["Through its 6 S, Na shares edges with 4 Na, and corners with 4 Na (Na–S–Na 166°). That count leaves out Se.", "No moments survive from a start with parallel spins.", "It has no gap, as the valence and conduction bands overlap, by at least 0.50 eV."], "on_the_method": {"known_error": "On compounds with a large volume per atom in our tests, it missed measured formation enthalpies by 0.06 eV per atom and volumes by 1.7% on average. Its competing phases and elements may have used any of our builds. Put on one zero, their energies agreed within 0.13 meV per atom in nine of ten, but about one magnetic run in fifty ended in another state."}}, "run_times": {"relaxation_and_ground_state": ["The learned potential PET-MAD, first guess at the structure, which DFT may not use (8 atoms): 11 s on 4 vCPUs (Intel Xeon).", "r²SCAN+rVV10 single point, 2 runs (8 atoms): 12 s (175 k-points, light settings) and 13 s (45 k-points, spin-polarised) on 4 vCPUs (Intel Xeon).", "r²SCAN+rVV10 single point, 2 runs (8 atoms): 6 s (175 k-points, spin-polarised, light settings) and 12 s (490 k-points) on 16 vCPUs (Intel Xeon).", "r²SCAN+rVV10 relaxation, 2 runs (8 atoms): 9 s (100 k-points, 7 steps) and 10 s (210 k-points, 4 steps) on 16 vCPUs (Intel Xeon).", "r²SCAN+rVV10 single point with band energies, 2 runs (8 atoms, 245 k-points): 9 s (bands at 10 k-points) and 12 s (bands at 347 k-points) on 16 vCPUs (Intel Xeon).", "Together these used 18 vCPU-minutes."]}}